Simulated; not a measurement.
{"formula": "PbIn2PaCl8", "space_group": "P2/m", "property": "refractive index and optical absorption", "method": {"name": "r²SCAN+rVV10 by independent particles, moved to HSE06's gap, without excitons, local fields, phonons or spin–orbit coupling", "program": "dft", "known_error": "We have no test on magnets, and in our tests on 54 other crystals with direct gaps over 1.2 eV, it missed the refractive index measured below the gap by 3% on average."}, "notes": ["Spin–orbit coupling, which is left out, splits a partly filled f shell, and may change the gap and this spectrum markedly.", "The onsets share the error of HSE06's gap. We have no test on such magnets, and in our tests on four magnetic dioxides of actinides HSE06 missed the measured gap by 0.3 eV on average.", "Coordinates of k are in the reciprocal axes of the conventional cell.", "The remaining notes are on the crystal's structure and ground state.", "Few compounds of Pa have been made, so a missing competing phase is likelier than usual.", "A partly filled 5f shell has several states in r²SCAN, and a calculation can end in one that is up to 0.1 eV per atom above the lowest, with another gap and another ranking of the magnetic orders.", "r²SCAN puts the filled 5f levels of protactinium too high and the empty ones too low, so the real gap may be much wider than r²SCAN's, as it was by 1.5 to 2 eV in our tests of three dioxides.", "The ground state's two gaps alone don't show whether spin–orbit coupling has inverted the bands.", "With spin–orbit coupling a gap in r²SCAN+rVV10 is usually too narrow, unless the bands are inverted, so it needn't be nearer the real one than the gap without.", "r²SCAN+rVV10 can choose the wrong magnetic order, or give one to a crystal that really has none."], "caution": "Some of these results are doubtful; see the notes after them.", "structure": {"cell": {"a": 7.555, "b": 8.832, "c": 5.81, "beta": 102.01}, "sites": [["Pb", "1a", 0, 0, 0], ["In", "2l", 0.5, 0.2411, 0.5], ["Pa", "1b", 0, 0.5, 0], ["Cl", "2m", 0.2292, 0, 0.4547], ["Cl", "2n", 0.199, 0.5, 0.4239], ["Cl", "4o", 0.2195, 0.2711, 0.9301]], "relaxed_in": "r²SCAN+rVV10", "starting_structure": "a calculated one from the Alexandria database"}, "values": {"refractive_index_at_long_wavelengths": 1.87, "electronic_permittivity": 3.49, "refractive_index_at_589_nm": 1.91, "refractive_index_at_589_nm_by_polarisation": {"at 28° from c": 1.84, "along b": 1.93, "at 40° from a": 1.96}, "birefringence_at_long_wavelengths": 0.113, "birefringence_at_589_nm": 0.125, "abbe_number": 29, "onset_of_direct_absorption_at_1_per_μm_eV": 4.42, "onset_above_band_gap_eV": 1.19, "onset_of_direct_absorption_at_10_per_μm_eV": 4.9, "direct_absorption_at_589_nm_per_μm": 0, "efficiency_of_an_ideal_solar_cell_0.5_μm_thick_by_direct_absorption_percent": 0.4}, "ground_state": {"method": "r²SCAN+rVV10", "program": "dft", "energy_above_hull_meV_per_atom": 68, "magnetic_order": "ferromagnetic", "kind_of_order_is_decided_in_this_method": false}, "notes_on_the_results": {"notes": ["Every transition is moved up by 1.99 eV, which makes the least direct gap 3.23 eV, as in HSE06. That is also its band gap.", "The transition across r²SCAN+rVV10's least direct gap, at the zone-boundary point k = (0, 0.5, 0.5), is forbidden or nearly so: its Kane energy 2|p|²/m is under 0.01 eV. No transition at that point up to 3.0 eV higher has a mean Kane energy of 1 eV.", "Direct absorption that is under 1 per μm, but can still matter in a thick piece, begins at the least direct gap of 3.23 eV.", "Some polarisation reaches 1 per μm at 3.46 eV, but from 3.72 to 4.04 eV none does, and only at 4.44 eV do they all. The first polarisation lies at 10° from c and the last at 13° from a, 54° apart. In between, the strongest absorption falls back to 0.00 per μm, at 3.86 eV.", "Up to 10 eV, the mean ε₂, smoothed by 0.1 eV, has peaks of 0.76 at 4.9 eV and 6.9 at 8.2 eV.", "The shift exceeds the gap that it corrects, so the strength of the absorption near the edge is uncertain. Where that absorption is strong, the index is uncertain too, even at long wavelengths. In a magnet one shift for all transitions is crude, and those within an ion's own shell, which colour many such crystals, are missing. Local fields would lower the index and the absorption most for light polarised perpendicular to its layers. In our tests on four layered semiconductors, that index less the one within the layers was 0.2 to 0.6 too high, so a large birefringence may be half the real one, and a small one many times too small or of the wrong sign. With Pb and Pa, spin–orbit coupling could lower the edge by anything from almost nothing to about 1.2 eV, and no value from this spectrum is corrected for that. If p, d or f levels of Pb and Pa form a band edge, spin–orbit coupling mixes them, which can brighten a weak or forbidden transition, though not one that parity forbids, and can shrink the spread between polarisations. r²SCAN+rVV10 misplaces the f levels of Pa, so the transitions from or to them are unreliable.", "A weaker band lies below the main absorption, and the onset at 1 per μm may be either's.", "The remaining notes are on the crystal's structure and ground state.", "The crystal's relaxation moved far from the starting structure.", "The ground state's moments on protactinium are the spins alone, without the orbital moments that spin–orbit coupling brings. The real moments on protactinium, and their order, may be quite different, or they may vanish.", "The magnetic order is undecided, since the lowest states are too close to rank with confidence."]}, "run_times": {"this_property": ["HSE06 single point with band energies, 2 runs (12 atoms, 20 k-points, bands at 6 k-points, spin-polarised): 5.8 to 6.0 min each on 16 vCPUs.", "PBEsol+U single point, 2 runs (12 atoms, 8 k-points, spin-polarised): 13 to 18 s each on 4 vCPUs (Intel Xeon).", "PBEsol+U search for the lowest filling of the orbitals (12 atoms, 8 k-points, spin-polarised, light settings): 34 s on 4 vCPUs (Intel Xeon).", "r²SCAN+rVV10 single point with independent-particle optics, 2 runs (12 atoms, 126 k-points, spin-polarised): 55 s (1 k-point for the optics, 32 empty bands) and 12 min (78 empty bands, k·p interpolation between the k-points) on 16 vCPUs (Intel Xeon).", "Together these used 6.8 vCPU-hours."]}}